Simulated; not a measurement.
{"material": "amorphous SiO₂/largely crystalline HfO₂ with an oxide layer of 75% V and 25% Ca", "family": "dipole layers between amorphous silica and largely crystalline hafnia", "design": {"dopant": "Ca", "codopant": "V", "share": 75}, "added_cations_1e14_per_cm2": {"Ca": 1.81, "V": 5.44}, "method": "Learned potentials made this structure. NEP89 quenched the two films, and PET-MAD relaxed them, and then, with every mass set to 25 u, melted the middle of the stack at 5000 K, held it at 3200 K for 4.5 ps, cooled it to 1400 K in 9 ps and then to 100 K, and relaxed it. r²SCAN at 500 eV (PAW, Γ point, dipole correction) then relaxed it for up to 12 steps, towards 0.12 eV/Å. Atoms tagged 0 stayed where the potentials put them, and those tagged 2 moved as one body. The undoped stacks' and crystalline oxides' values were calculated beforehand in the DFT code, with the same PAW files. A threshold shift is the vacuum step of a blank, which is the same stack with a layer of HfO₂, less this stack's.", "check_against_measurements": "This method missed its check: for six elements, differences between mean shifts were 0.32 V off, where 0.25 was allowed and predicting no change gives 0.44. That supports a large change's direction, and not its size. The other quantities are unchecked. No measured shift was compared for Ca. No measured shift was compared for V.", "limits": "There is no silicon channel, gate metal or fixed charge, and the layer was put at the interface by hand. The potentials have no explicit long-range electrostatics. PET-MAD's energies favour large dipoles more than r²SCAN's do, so it probably exaggerates differences between layers. The slab's free faces can set its gap. The melt's height is fixed by an assumed volume for each oxide, which the added thickness mostly repeats.", "note": "This is one small glass. Its step scatters from glass to glass by 0.6 to 1.2 V, depending on the layer, so only the mean of many is a prediction. A state's shares are as the DFT code divides it among the atoms, and another division would give other shares.", "zero_of_the_shifts": "The blank only adds HfO₂ to HfO₂, which should shift nothing, yet its vacuum step lies 0.26 ± 0.05 V from that of the stack with no layer, for an unknown cause. So the zero of these shifts is unsure by about that much, and those from the blank were mostly more negative than the measured ones.", "threshold_shift_of_all_cells_V": {"mean": -0.392, "standard_error": 0.072, "cells": 125, "mean_from_the_stack_with_no_layer": -0.116}, "r2SCAN": {"vacuum_step_hafnia_less_silica_eV": -1.041, "slab_gap_eV": 1.204, "highest_filled_state_shares": {"Si": 0.04, "O": 0.93, "Hf": 0.0, "V": 0.01, "Ca": 0.02}, "lowest_empty_state_shares": {"Si": 0.02, "O": 0.24, "Hf": 0.0, "V": 0.74, "Ca": 0.0}, "threshold_shift_V": -0.432, "largest_force_left_eV_per_angstrom": 0.066, "dopants": {"Ca": {"effective_coordination_number": 4.16, "oxygen_bond_angstrom": 2.292, "share_of_its_oxygens_on_Si": 0.62, "share_of_its_oxygens_on_Hf": 0.0}, "V": {"effective_coordination_number": 3.68, "oxygen_bond_angstrom": 1.703, "share_of_its_oxygens_on_Si": 0.5, "share_of_its_oxygens_on_Hf": 0.18}}, "Si_O_Si_bridges": 39, "oxygens_on_one_Si": 18, "O_O_bonds": 0}, "structure_from_the_learned_potentials": {"cell_angstrom": [10.5, 10.5, 30.0], "elements": "Si Si O O O O O Si O O Si O O O Si O O O Si O O Si Si O O O O Si O O O O Si O Si O Si O Si O O O O O Si O Si Si Si O O Si Si O O O O O O Si O O O O O Si O Si Si O Si O O O O Hf O Hf Hf Hf O O O O O O Hf Hf Hf O O O Hf Hf Hf O O O O O Hf O O O O Hf Hf O O Hf O Hf O O O Hf Hf O O O Hf Hf O O Hf O Hf Hf O Hf O Hf O O O O O O O O O O O O O O O V O O V Ca V O O O Ca O O O V O O O O O O V V", "tags": "0001110101000000110010010001101100011110110111111000000001011011000101102221221221121121121221121121222211112222121212121211112221221111111122221111111111111111111111111", "positions_angstrom": [[7.484, 8.54, 6.424], [7.099, 0.85, 6.412], [1.597, 6.34, 6.081], [5.136, 0.288, 12.165], [3.106, 1.773, 16.456], [8.37, 10.321, 11.973], [4.735, 9.194, 9.09], [10.364, 7.431, 13.043], [6.748, 2.186, 5.546], [0.335, 0.618, 11.3], [2.865, 2.581, 6.548], [6.34, 3.605, 7.656], [8.898, 7.745, 6.47], [1.711, 3.65, 6.112], [1.023, 4.974, 6.723], [5.766, 0.5, 7.312], [2.281, 0.103, 14.307], [7.966, 4.563, 12.062], [5.43, 6.338, 6.187], [4.28, 2.982, 5.908], [6.48, 2.466, 11.438], [6.027, 9.98, 8.562], [9.657, 0.68, 8.242], [9.87, 5.171, 10.174], [5.428, 6.012, 7.802], [2.886, 7.628, 8.038], [1.308, 4.886, 8.325], [4.908, 4.36, 13.949], [1.766, 6.257, 10.473], [9.919, 5.189, 6.531], [6.504, 0.413, 9.799], [10.083, 3.144, 11.648], [6.574, 5.019, 8.439], [10.076, 2.051, 9.037], [5.82, 3.424, 6.115], [4.204, 1.709, 10.287], [5.608, 1.159, 10.925], [8.546, 2.122, 17.082], [9.37, 0.804, 16.716], [6.456, 7.503, 5.757], [3.623, 4.287, 10.262], [10.109, 5.857, 12.638], [7.07, 8.876, 7.972], [3.745, 6.971, 12.506], [6.561, 4.076, 11.453], [6.44, 4.752, 10.005], [9.53, 4.684, 11.671], [3.966, 7.138, 16.9], [9.635, 9.935, 11.129], [3.097, 2.569, 8.148], [2.08, 8.963, 5.952], [1.762, 10.338, 6.782], [2.645, 7.499, 6.433], [8.332, 1.097, 7.432], [2.472, 10.2, 8.226], [7.482, 9.965, 5.612], [10.321, 6.966, 8.482], [2.598, 8.922, 10.452], [4.007, 6.961, 5.744], [0.599, 5.881, 9.398], [4.458, 6.755, 10.015], [2.395, 1.121, 6.028], [9.482, 10.04, 9.456], [1.792, 2.505, 10.473], [0.201, 0.15, 7.112], [9.241, 6.435, 7.36], [7.943, 5.784, 8.052], [0.237, 2.092, 10.572], [3.154, 8.936, 8.96], [10.272, 8.493, 11.791], [3.178, 2.816, 9.72], [5.884, 4.93, 5.459], [5.57, 4.092, 22.524], [5.573, 7.592, 22.518], [8.098, 0.599, 22.718], [0.157, 7.577, 20.404], [8.095, 7.597, 22.715], [4.314, 0.592, 24.101], [5.422, 0.588, 20.352], [9.564, 4.095, 24.113], [2.844, 7.589, 22.708], [6.749, 7.546, 19.01], [1.696, 7.593, 19.088], [0.323, 0.605, 22.52], [0.365, 1.102, 16.113], [1.426, 5.737, 20.848], [4.315, 4.09, 24.107], [7.888, 2.486, 18.95], [2.724, 9.442, 19.019], [5.604, 2.344, 24.481], [9.402, 2.12, 20.272], [0.319, 4.092, 22.53], [9.564, 7.595, 24.102], [8.063, 5.896, 19.286], [0.009, 4.041, 20.42], [3.164, 2.338, 24.536], [4.162, 8.189, 18.097], [6.895, 8.712, 14.459], [0.355, 9.347, 24.464], [4.654, 2.777, 14.169], [1.732, 9.343, 22.997], [0.322, 7.591, 22.52], [2.848, 0.595, 22.711], [3.165, 9.34, 24.522], [6.695, 5.769, 20.881], [0.128, 0.513, 20.395], [5.274, 4.11, 20.378], [5.746, 2.992, 16.695], [8.414, 5.85, 24.535], [9.567, 0.596, 24.105], [5.574, 0.602, 22.522], [1.728, 2.342, 23.01], [1.418, 7.298, 13.704], [5.603, 9.343, 24.469], [4.19, 9.293, 20.487], [6.98, 5.845, 23.007], [2.771, 2.298, 19.31], [8.095, 4.096, 22.727], [9.511, 7.853, 14.342], [3.165, 5.845, 24.533], [5.365, 7.656, 20.412], [6.982, 9.347, 23.005], [1.431, 2.335, 20.91], [1.356, 3.963, 18.914], [8.03, 9.198, 19.007], [6.683, 2.465, 20.748], [4.312, 7.59, 24.097], [1.727, 5.84, 23.009], [8.416, 9.346, 24.533], [2.547, 5.614, 19.066], [0.354, 5.847, 24.481], [6.98, 2.346, 23.012], [9.448, 5.845, 20.78], [4.182, 2.34, 20.763], [6.724, 9.346, 20.851], [9.435, 9.377, 20.511], [3.444, 5.095, 14.227], [3.87, 3.974, 18.862], [1.484, 9.389, 20.852], [5.498, 0.587, 15.5], [8.416, 2.345, 24.541], [5.603, 5.844, 24.473], [0.356, 2.342, 24.484], [2.844, 4.091, 22.724], [4.175, 6.003, 20.284], [2.748, 6.129, 17.123], [8.664, 0.026, 15.409], [3.466, 5.957, 10.889], [9.09, 4.176, 18.957], [6.562, 4.22, 18.72], [8.272, 8.771, 15.314], [6.926, 0.293, 13.523], [3.038, 6.795, 14.009], [5.305, 6.17, 17.04], [6.94, 0.562, 18.952], [9.3, 7.47, 18.889], [2.795, 10.483, 11.924], [1.486, 0.66, 18.935], [2.253, 9.626, 16.865], [3.866, 7.627, 15.296], [1.978, 0.449, 15.892], [4.014, 0.688, 18.859], [5.336, 4.666, 12.396], [6.074, 4.847, 14.943], [9.462, 10.436, 18.094], [7.946, 8.485, 16.905], [7.814, 5.448, 16.932], [4.741, 1.972, 15.782], [6.328, 4.843, 16.758]]}, "structure_after_r2SCAN": {"cell_angstrom": [10.5, 10.5, 30.0], "elements": "Si Si O O O O O Si O O Si O O O Si O O O Si O O Si Si O O O O Si O O O O Si O Si O Si O Si O O O O O Si O Si Si Si O O Si Si O O O O O O Si O O O O O Si O Si Si O Si O O O O Hf O Hf Hf Hf O O O O O O Hf Hf Hf O O O Hf Hf Hf O O O O O Hf O O O O Hf Hf O O Hf O Hf O O O Hf Hf O O O Hf Hf O O Hf O Hf Hf O Hf O Hf O O O O O O O O O O O O O O O V O O V Ca V O O O Ca O O O V O O O O O O V V", "tags": "0001110101000000110010010001101100011110110111111000000001011011000101102221221221121121121221121121222211112222121212121211112221221111111122221111111111111111111111111", "positions_angstrom": [[7.484, 8.54, 6.424], [7.099, 0.85, 6.412], [1.597, 6.34, 6.081], [5.129, 0.257, 12.069], [2.915, 1.512, 16.401], [8.358, 10.204, 11.904], [4.735, 9.194, 9.09], [10.421, 7.342, 12.934], [6.748, 2.186, 5.546], [0.316, 0.558, 11.278], [2.865, 2.581, 6.548], [6.34, 3.605, 7.656], [8.898, 7.745, 6.47], [1.711, 3.65, 6.112], [1.023, 4.974, 6.723], [5.766, 0.5, 7.312], [2.285, -0.018, 14.165], [7.981, 4.55, 12.042], [5.43, 6.338, 6.187], [4.28, 2.982, 5.908], [6.609, 2.405, 11.421], [6.027, 9.98, 8.562], [9.657, 0.68, 8.242], [9.85, 5.112, 10.124], [5.428, 6.012, 7.802], [2.886, 7.628, 8.038], [1.308, 4.886, 8.325], [4.75, 4.111, 13.764], [1.718, 6.291, 10.465], [9.919, 5.189, 6.531], [6.548, 0.407, 9.769], [10.115, 3.098, 11.624], [6.574, 5.019, 8.439], [10.076, 2.051, 9.037], [5.82, 3.424, 6.115], [4.311, 1.814, 10.252], [5.663, 1.166, 10.886], [8.388, 1.816, 16.758], [9.219, 0.492, 16.451], [6.456, 7.503, 5.757], [3.528, 4.322, 10.214], [10.2, 5.764, 12.568], [7.07, 8.876, 7.972], [3.847, 6.917, 12.425], [6.596, 4.018, 11.423], [6.44, 4.722, 9.993], [9.543, 4.624, 11.629], [3.965, 6.817, 16.69], [9.639, 9.862, 11.076], [3.097, 2.569, 8.148], [2.08, 8.963, 5.952], [1.762, 10.338, 6.782], [2.645, 7.499, 6.433], [8.332, 1.097, 7.432], [2.472, 10.2, 8.226], [7.482, 9.965, 5.612], [10.321, 6.966, 8.482], [2.605, 8.895, 10.45], [4.007, 6.961, 5.744], [0.577, 5.865, 9.389], [4.427, 6.753, 9.927], [2.395, 1.121, 6.028], [9.491, 10.01, 9.411], [1.837, 2.378, 10.476], [0.201, 0.15, 7.112], [9.241, 6.435, 7.36], [7.943, 5.784, 8.052], [0.257, 2.035, 10.562], [3.154, 8.936, 8.96], [10.282, 8.41, 11.701], [3.187, 2.817, 9.711], [5.884, 4.93, 5.459], [5.378, 3.705, 22.157], [5.38, 7.206, 22.151], [7.906, 0.212, 22.352], [0.0, 7.2, 20.041], [7.903, 7.21, 22.348], [4.122, 0.206, 23.735], [5.244, 0.213, 20.009], [9.371, 3.708, 23.746], [2.652, 7.202, 22.342], [6.625, 7.166, 18.717], [1.544, 7.212, 18.72], [0.131, 0.218, 22.153], [0.215, 0.751, 15.848], [1.266, 5.348, 20.465], [4.123, 3.704, 23.74], [7.732, 2.098, 18.652], [2.569, 9.067, 18.746], [5.411, 1.958, 24.114], [9.234, 1.739, 19.953], [0.127, 3.706, 22.164], [9.372, 7.209, 23.735], [7.931, 5.535, 18.976], [-0.13, 3.655, 20.058], [2.972, 1.952, 24.169], [4.099, 7.805, 17.945], [6.843, 8.376, 14.114], [0.163, 8.96, 24.098], [4.336, 2.559, 13.971], [1.54, 8.956, 22.63], [0.129, 7.204, 22.153], [2.656, 0.209, 22.344], [2.973, 8.954, 24.156], [6.514, 5.365, 20.519], [-0.046, 0.137, 20.026], [5.088, 3.742, 20.028], [5.595, 2.624, 16.382], [8.222, 5.464, 24.168], [9.375, 0.21, 23.738], [5.382, 0.216, 22.155], [1.536, 1.956, 22.643], [1.485, 7.293, 13.559], [5.411, 8.957, 24.102], [4.0, 8.936, 20.235], [6.788, 5.458, 22.64], [2.618, 1.922, 18.896], [7.903, 3.709, 22.36], [9.55, 7.678, 14.243], [2.973, 5.459, 24.166], [5.169, 7.288, 20.05], [6.79, 8.96, 22.638], [1.263, 1.959, 20.517], [1.194, 3.596, 18.519], [7.851, 8.835, 18.718], [6.505, 2.095, 20.391], [4.12, 7.203, 23.73], [1.535, 5.453, 22.642], [8.224, 8.959, 24.166], [2.389, 5.237, 18.69], [0.162, 5.46, 24.114], [6.787, 1.96, 22.645], [9.297, 5.479, 20.445], [4.006, 1.971, 20.372], [6.539, 8.976, 20.485], [9.264, 8.994, 20.193], [3.348, 4.969, 14.006], [3.719, 3.61, 18.478], [1.302, 9.008, 20.482], [5.233, 0.282, 15.208], [8.224, 1.958, 24.174], [5.411, 5.457, 24.107], [0.163, 1.956, 24.117], [2.652, 3.705, 22.357], [3.996, 5.616, 19.93], [2.717, 5.83, 16.762], [8.492, -0.297, 15.178], [3.43, 5.985, 10.818], [8.923, 3.791, 18.65], [6.41, 3.844, 18.366], [8.146, 8.445, 15.075], [6.874, 0.072, 13.431], [3.067, 6.691, 13.881], [5.291, 5.858, 16.805], [6.771, 0.194, 18.611], [9.158, 7.105, 18.533], [2.816, 10.489, 11.883], [1.328, 0.273, 18.566], [2.169, 9.252, 16.57], [3.95, 7.466, 15.148], [1.861, 0.163, 15.746], [3.864, 0.269, 18.526], [5.273, 4.489, 12.27], [5.965, 4.497, 14.732], [9.296, 10.135, 17.835], [7.71, 8.163, 16.638], [7.764, 5.061, 16.623], [4.503, 1.673, 15.541], [6.263, 4.485, 16.524]]}, "run_times": ["melt and quench of 2 cells with the learned potential PET-MAD, 64 runs (169 atoms): 3,159 to 12,857 s each on 4 vCPUs (AMD EPYC, Intel Xeon).", "r²SCAN relaxation, 128 runs (169 atoms): 112 to 1,063 s each on 16 vCPUs (AMD EPYC, Intel Xeon).", "HSE06 single point, 4 runs (169 atoms): 953 to 1,256 s each on 16 vCPUs (AMD EPYC, Intel Xeon)."]}